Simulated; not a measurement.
{"formula": "BaCa3Cu", "space_group": "Pm-3m", "property": "electric field gradients and quadrupole couplings", "method": {"name": "r²SCAN", "program": "dft", "known_error": "In our tests on 74 crystals, none a known magnet or with a U, 83 quadrupole couplings lay typically 10% from the measured ones, but small ones can be far off, and in four salts with nearly degenerate d orbitals Fe's Mössbauer splittings were mostly 1.6 to 3 times too large."}, "notes": ["The gradients are for atoms at rest. Vzz is the tensor's principal value of largest size. A coupling is the size of eQVzz/h, for the isotope's tabulated quadrupole moment Q (Stone, IAEA, INDC(NDS)-0833, 2021).", "The gradients are those of the magnetic state, whose order, uneven filling of the orbitals or slight distortion can give a site a gradient or an asymmetry that the structure's symmetry forbids. Where it makes a site's atoms differ, the largest is given. An NQR line leaves out the hyperfine field of that order, which would split it.", "The remaining notes are on the crystal's structure and ground state.", "r²SCAN can give a metal moments that are too large, or that the real one lacks, and can choose the wrong order."], "structure": {"cell": {"a": 5.846}, "sites": [["Ba", "1a", 0, 0, 0], ["Ca", "3c", 0, 0.5, 0.5], ["Cu", "1b", 0.5, 0.5, 0.5]], "relaxed_in": "r²SCAN", "starting_structure": "a calculated one from the Alexandria database"}, "values": {"sites": {"Ba": {"Vzz_1e21_V_per_m2": 0.0}, "Ca": {"Vzz_1e21_V_per_m2": -3.97, "asymmetry": 0.0, "Vzz_axis": "along ⟨100⟩ (towards a neighbouring Cu)", "isotope": "43Ca", "quadrupole_coupling_size_MHz": 3.92, "highest_NQR_line_MHz": 0.839}, "Cu": {"Vzz_1e21_V_per_m2": 0.0}}}, "ground_state": {"method": "r²SCAN", "program": "dft", "energy_above_hull_meV_per_atom": 41, "magnetic_order": "ferromagnetic"}, "notes_on_the_results": {"notes": ["Among the atoms of Ca, Vzz lies along 3 different directions."]}, "run_times": {"this_property": ["r²SCAN single point with electric field gradients (5 atoms, 2,048 k-points, spin-polarised): 32 s on 16 vCPUs (AMD EPYC).", "r²SCAN single point with electric field gradients (5 atoms, 11×11×11 k-mesh, spin-polarised): 66 s on 4 vCPUs (AMD EPYC).", "Together these used 13 vCPU-minutes."]}}